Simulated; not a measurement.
{"fragment": "Ir(EtCp)(chd)", "formula": "IrC13H17", "covered_by": "(EtCp)*, 2 in the cell, or 1.2 a nm²", "abbreviations": {"EtCp": "ethylcyclopentadienyl, C7H9", "chd": "1,3-cyclohexadiene, C6H8"}, "face": "Ir(111)", "about": "Part of a network of reactions for the thermal atomic layer deposition of Ir on itself. The slab was cut from the crystal at rev-vdW-DF2's lattice (a = 3.859 Å), and is 11.1 Å thick, with its lowest 67% of atoms held. In rev-vdW-DF2's tests of this slab with Cl, CO and an adatom, a finer k-mesh than the energies' moved an energy of adsorption by up to 0.02 eV (1.0%), a wider cell (where the site was the same) by 0.05 eV (2.3%), and more held layers by 0.06 eV (2.9%), where the percentages are of those energies' mean size.", "method": "Plane-wave PAW DFT in our DFT code. rev-vdW-DF2 made the structures and vibrations, from starts that learned potentials proposed, and r²SCAN+rVV10, optB88-vdW and RPBE are single points on those structures. optB88-vdW is close kin to rev-vdW-DF2, so their agreement shows little. RPBE has no dispersion, so it binds large fragments too weakly, to the slab and to each other. A star marks what is adsorbed. Energies are electronic, with no zero-point energy unless they say so. PET-MAD ran with D3 dispersion. The slab is Ir150, with its lowest 100 atoms held, in a cell of 1.61 nm² by 35 Å, with a dipole correction. Its k-mesh is 2×2 shifted for structures and 3×3 shifted for energies, which are extrapolated from a Gaussian smearing of 0.2 eV. Each energy had a search for lower electronic states. rev-vdW-DF2's also tested for a magnet, and the other methods have spin only where it found one. In a bond or a structure the slab's atoms are marked (s) and the layer's (l), and z is from the slab's highest atom under the layer alone. Atoms count as bonded within 1.22 times the sum of their covalent radii plus 0.1 Å, and hollows of different stacking aren't told apart. Wavenumbers are with the slab held still, so by the reduced mass the stretch of a bond to one of its atoms is too low, by up to about half where that atom is much the lighter. The layer is held still too, so the stretch of a heavy atom's bond to one of its light atoms can be several times too low. The layer's copies are spectators, and whatever the equation names is added to them. Every structure has that same count, which stay whole on the slab but are arranged anew, and its energy is taken against the layer alone, as its own search arranged it, which needn't be the lowest way. What is added can squeeze the spectators into the rest of a small cell, which can cost more than on a wide face at this coverage. Only a metal atom that is added, bare or in a complex, may bond to spectators, and not if one of its ligands is their like. Any other bond to one counts as another species, and so as another step. Whether such a layer would form, or last at a process's temperature, isn't tested here.", "the_layer_alone_in_rev-vdW-DF2": {"copies_by_their_bonds": {"C to 1 Ir (×5)": 2}}, "known_errors": ["Against 9 binding energies of H, O and small molecules on Ru, Rh and Ir, derived from measurements, the mean absolute error was 0.33 eV (29% of the mean size) in rev-vdW-DF2, 0.49 (43%) in r²SCAN+rVV10, 0.33 (29%) in optB88-vdW and 0.29 (25%) in RPBE. In rev-vdW-DF2, all of them were too strong. RPBE's error is mostly that of NH₃ and two alkanes, which it binds too weakly or not at all. In rev-vdW-DF2, 7 differences between them of over 0.2 eV (0.61 on average) were 25% off, and 100% had the right sign. So rev-vdW-DF2 missed our pass mark (0.2 eV and 25%, with differences under 50% off and 85% right in sign). Trends between faces are barely tested. No measured case had a halogen, a precursor or a large ligand, or was on Mo or a compound.", "In all 26 whole reactions that were checked against tabulated enthalpies (of metal halides, carbonyls and RuO₄), all four methods put the way from the gaseous precursor to the film too far uphill, by a mean 1.6 to 1.9 eV a molecule (47% to 57% of the mean size). Their spread doesn't show this error, and how it's shared among the steps is unknown.", "That check is of clean faces. Among spectators only two values were checked, water's binding among O on Ru and CO's barrier to burning among O on Rh (with 0.44 of a layer, against the measured 0.5), and the mean absolute error was 0.18 eV (20% of the mean size) in rev-vdW-DF2, 0.33 (37%) in r²SCAN+rVV10, 0.18 (21%) in optB88-vdW and 0.27 (30%) in RPBE. These are too few for a pass.", "A lower arrangement may exist. A fragment that is no step's reactant has seldom had such a start.", "Of 161 random states and tops on covered faces, a search twice as long from another seed found one lower by over 0.1 eV for 29 (18%), by 1.12 eV at most, and only a higher one for 25. It found one for 1 of the 2 that had none.", "In 14 random cases with no spin in the narrower cells, VASP's r²SCAN+rVV10 gave the saddles' heights over their two ends within 0.008 eV of this program's on average (1.0% of their mean size), and 0.04 eV at worst."], "search": "The learned potential PET-MAD relaxed 56 starts, and then 32 changes to the lowest. The starts brought the free molecule down onto the layer or into a hole in it, or took its poses from the clean face, so a lower form may lie behind a barrier. Another learned potential relaxed the lowest again. DFT relaxed 5 of the proposed structures.", "reaction": "Ir(EtCp)(chd)(g) → Ir(EtCp)(chd)*", "its_energy_eV": {"covered": {"rev-vdW-DF2": -1.0, "r²SCAN+rVV10": -1.33, "optB88-vdW": -1.2, "RPBE": 1.02, "range": "2.35 eV, 207% of their mean size (0.33 eV without RPBE)", "signs": "differ, but only by RPBE's"}, "clean": {"rev-vdW-DF2": -1.29, "r²SCAN+rVV10": -1.71, "optB88-vdW": -1.39, "RPBE": 0.55}}, "rise_from_the_clean_face_eV": {"rev-vdW-DF2": 0.29, "r²SCAN+rVV10": 0.38, "optB88-vdW": 0.19, "RPBE": 0.47, "range": "0.28 eV, 84% of their mean size (0.19 eV without RPBE)", "signs": "agree"}, "in_rev-vdW-DF2": {"bonded": "C to 1 Ir; H to 1 Ir", "bonded_on_the_clean_face": "C to 1 Ir", "bonds_to_the_slab_Å": {"C18–Ir(s)": [2.23], "H19–Ir(s)": [1.83]}, "own_bonds_Å": {"C2–C6": 1.53, "Ir1–C9": 2.3, "C6–C9": 1.5, "Ir1–C10": 2.2, "C9–C10": 1.44, "Ir1–C12": 2.18, "C10–C12": 1.45, "Ir1–C14": 2.21, "C12–C14": 1.44, "Ir1–C16": 2.28, "C9–C16": 1.43, "C14–C16": 1.43, "Ir1–C18": 2.15, "C18–H19": 1.23, "Ir1–C20": 2.12, "C18–C20": 1.45, "Ir1–C22": 2.16, "C20–C22": 1.44, "C22–C24": 1.52, "C24–C27": 1.54, "Ir1–C30": 2.15, "C18–C30": 1.46, "C27–C30": 1.52}, "bader_charge_e": 0.09, "bader_charges_e": {"Ir1": 0.53, "C2": 0.03, "C6": 0.06, "C9": -0.06, "C10": -0.12, "C12": -0.11, "C14": -0.11, "C16": -0.11, "C18": -0.24, "C20": -0.12, "C22": -0.08, "C24": 0.06, "C27": 0.05, "C30": -0.08}, "work_function_eV": {"the_layer_alone": 4.25, "with_it": 3.93}, "wavenumbers_cm-1": "29 30 40 48 55 71 93 102 129 144 154 208 211 243 277 315 356 363 391 403 421 459 538 562 578 590 622 630 766 772 791 798 811 820 829 845 848 855 877 891 910 921 961 970 985 999 1008 1031 1034 1038 1041 1055 1090 1104 1156 1193 1206 1213 1228 1242 1248 1298 1302 1332 1336 1350 1356 1359 1374 1381 1408 1427 1431 1440 1442 1458 1759 2861 2880 2896 2902 2933 2952 2972 2996 3001 3013 3023 3030 3082 3134 3146 3157", "to_the_nearest_spectators_Å": ["H21–H(l) 2.24", "H26–H(l) 2.26"], "structure_Å": "Ir1 0.00 0.00 3.86; C2 -1.19 -3.67 3.64; H3 -0.25 -3.35 3.16; H4 -1.52 -4.58 3.13; H5 -0.98 -3.91 4.69; C6 -2.25 -2.57 3.50; H7 -3.20 -2.94 3.93; H8 -2.45 -2.40 2.43; C9 -1.90 -1.26 4.14; C10 -1.21 -1.05 5.38; H11 -0.80 -1.82 6.02; C12 -1.18 0.37 5.67; H13 -0.78 0.84 6.56; C14 -1.82 1.03 4.56; H15 -1.96 2.10 4.45; C16 -2.27 0.03 3.64; H17 -2.75 0.22 2.68; C18 1.21 0.30 2.12; H19 0.16 0.17 1.50; C20 1.63 -0.89 2.84; H21 1.52 -1.88 2.38; C22 2.03 -0.64 4.20; H23 2.15 -1.53 4.82; C24 2.94 0.52 4.55; H25 2.83 0.75 5.62; H26 4.00 0.23 4.40; C27 2.57 1.75 3.70; H28 2.47 2.65 4.33; H29 3.36 1.99 2.95; C30 1.28 1.48 2.97; H31 0.76 2.37 2.57; Ir(s) 1.03 0.32 -0.11; H(l) 2.60 -3.84 2.46; H(l) 4.98 0.34 2.37"}, "run_times": ["a search for a fragment's layers with the learned potential PET-MAD (262 atoms): 4,219 s on 16 vCPUs (AMD EPYC).", "anneals by molecular dynamics, and relaxations with a learned potential, and not DFT (182 atoms): 118 s on one shared H100.", "relaxations with a learned potential, and not DFT, 2 runs (182 to 213 atoms): 2 to 3 s each on one shared H100.", "rev-vdW-DF2 relaxation of a slab in our DFT code, 9 runs (182 to 213 atoms): 279 to 7,617 s each on 16 vCPUs (AMD EPYC, Intel Xeon).", "a run of our DFT code that needed more memory, 2 runs (182 atoms): 380 to 1,198 s each on 16 vCPUs (AMD EPYC, Intel Xeon).", "rev-vdW-DF2 single point on a slab in our DFT code, with a search for lower electronic states, 2 runs (182 to 213 atoms): 706 to 959 s each on 32 vCPUs (AMD EPYC).", "a search for a fragment's poses with the learned potential PET-MAD (181 atoms): 1,815 s on 16 vCPUs (AMD EPYC).", "a search for a fragment's poses among spectators with the learned potential PET-MAD (213 atoms): 850 s on 16 vCPUs (Intel Xeon).", "a run of our DFT code that needed more memory, 2 runs (182 to 213 atoms): 1,050 to 1,536 s each on 32 vCPUs (AMD EPYC).", "rev-vdW-DF2 single point on a slab in our DFT code, with a search for lower electronic states, 2 runs (182 to 213 atoms): 996 to 1,607 s each on 60 vCPUs (AMD EPYC, Intel Xeon).", "r²SCAN+rVV10 single point on a slab in our DFT code, with a search for lower electronic states (182 atoms): 1,161 s on 16 vCPUs (AMD EPYC).", "optB88-vdW single point on a slab in our DFT code, with a search for lower electronic states (182 atoms): 812 s on 16 vCPUs (Intel Xeon).", "RPBE single point on a slab in our DFT code, with a search for lower electronic states (182 atoms): 265 s on 16 vCPUs (AMD EPYC).", "rev-vdW-DF2 single point on a slab in our DFT code, with a search for lower electronic states (182 atoms): 143 s on 16 vCPUs (AMD EPYC).", "rev-vdW-DF2 force constants of an adsorbate by finite differences in our DFT code, 6 runs (213 atoms): 2,445 to 7,291 s each on 16 vCPUs (AMD EPYC, Intel Xeon).", "r²SCAN+rVV10 single point on a slab in our DFT code, with a search for lower electronic states (213 atoms): 419 s on 32 vCPUs (AMD EPYC).", "optB88-vdW single point on a slab in our DFT code, with a search for lower electronic states (213 atoms): 435 s on 32 vCPUs (Intel Xeon).", "RPBE single point on a slab in our DFT code, with a search for lower electronic states (213 atoms): 150 s on 32 vCPUs (AMD EPYC)."]}